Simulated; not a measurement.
{"subject": "Diffusion of one Mo adatom on Mo(110)", "series": ["Adatoms on Mo(110), in which the adatom changes", "Mo adatoms on metals' bcc (110) faces, in which the substrate's metal changes", "Metals' own adatoms on metals' bcc (110) faces, in which the metal changes"], "substrate": "The cell has Mo₆₄ and one adatom, in 10.89 × 10.89 Å at 109°, and is 22.2 Å high. It was cut from the bcc crystal (a = 3.143 Å in r²SCAN+rVV10), with close-packed rows along x, and its lowest 32 atoms are held. The clean slab was relaxed in each semilocal method, also from one random shake, which found nothing lower by over 0.02 eV. No other reconstruction was tried, whatever the real face does.", "method": {"r²SCAN+rVV10": "Plane-wave PAW in the DFT code, with a cutoff of 450 eV (the middle of a smooth one), 3 × 3 k-points centred on Γ, Gaussian smearing of 0.15 eV extrapolated to zero, and a dipole correction. Sites and saddles were run without spin, unless a test of each found a lower magnetic state. Each site and saddle is converged to 0.03 eV/Å on DFT's own forces, and each saddle's DFT curvature along its path is negative or nearly zero, unless a doubt says otherwise. Forces had an SCF tolerance of 1e-6 eV an atom, which is looser than the default. Each energy had the default, and the program's search for lower electronic states.", "PBEsol": "Converged in the same way at its own lattice constant (-0.4%), with a cutoff of 420 eV. Its points began at r²SCAN+rVV10's, and it had no search of its own for other sites or paths.", "RPBE": "Converged in the same way at its own lattice constant (+1.0%), with a cutoff of 420 eV. Its points began at r²SCAN+rVV10's, and it had no search of its own for other sites or paths.", "search": "The learned potential PET-MAD-S v1.6.0 and then PET-OMat-S v1.0.0, corrected to this case's 12 r²SCAN+rVV10 points, proposed the structures. From 6 unlike places it found 1 site and traced 2 paths between sites, and 2 exchanges with one surface atom, of which DFT followed the lowest if it came within about 0.6 eV of the hops. Every energy here is DFT's, but which sites a saddle joins, and the stability of each point in other directions, rest on that corrected potential.", "left_out": "The energies have no zero-point or thermal part, and no spin–orbit coupling. The cell is neutral, and the surface has no defects but those named."}, "known_errors": ["Against 87 measured barriers on flat faces, mostly of metals, r²SCAN+rVV10's median error is 26% (0.08 eV), more often too high than too low, which misses our mark of 20%. Between cases that share an adatom or a substrate and differ by over 0.1 eV, it has the right order in 169 of 186 pairs, with a mean error of 47% of the mean difference. The measurements have errors too, and those of different laboratories sometimes differ severalfold. On the 67 that all three have, the median errors are 25% in r²SCAN+rVV10, 26% in PBEsol and 19% in RPBE.", "Against 26 measured adsorption energies of metal atoms, nearly all on metals, r²SCAN+rVV10's median error is 26% (0.53 eV; always guessing the measured median gives 15%), and it binds too strongly in 21. That misses our mark of 10%.", "A harder search from other starts, begun on another potential, was made for 24 random cases of this sort. It changed none of 31 barriers by over 0.03 eV, and 2 more had a value in only one of the searches. Rearranged structures are only met by chance, and it met one over 0.1 eV below the usual search's lowest in 1 of those cases. In one its lowest site was 1.6 eV (20%) higher.", "In 15 random cases on flat metals, two more layers with a finer k-mesh and more vacuum changed barriers by a mean of 0.01 eV (2% of their mean size) and at most 0.03 eV, and adsorption energies by a mean of 0.04 eV (1% or less of their mean size) and at most 0.14 eV. In 1 case the larger cell gave no barrier. In one more the two cells' lowest sites were unlike structures, 2.8 eV apart.", "In 11 random cases on flat metals, a wider cell changed barriers by a mean of 0.01 eV (3% of their mean size) and at most 0.07 eV, and adsorption energies by a mean of 0.04 eV (1% of their mean size) and at most 0.11 eV. In one more the two cells' lowest sites were unlike structures, 1.1 eV apart."], "meanings": "An adsorption energy is from the clean slab and the free atom, and is negative where the atom binds. A barrier for hopping is the highest saddle on the lowest route that was found from the adatom's lowest site to a copy of it, less that site's energy. A structure counts as rearranged, and not as a site, if an atom of the slab has left its place, or if the adatom lies over 2 Å below where it would touch the slab from above (by covalent radii).", "energies_eV": {"barrier for hopping, in the easiest direction": {"r²SCAN+rVV10": 0.585, "PBEsol": 0.595, "RPBE": 0.559}, "adsorption energy": {"r²SCAN+rVV10": -4.819, "PBEsol": -5.888, "RPBE": -4.673}}, "agreement_between_methods": ["The barrier for hopping spans 0.036 eV among these 3 methods, or 6% of their mean size.", "The adsorption energy spans 1.215 eV among these 3 methods, or 24% of their mean size.", "They agree on the sign of each energy that more than one of them gives."], "rates_per_second": {"about": "At 25, 100, 250 and 400 °C, for crossing one copy of that saddle from the site that its barrier counts from, by transition-state theory with no tunnelling or recrossing. Every method takes r²SCAN+rVV10's prefactors, which treat the adatom alone, on a held slab, as a quantum harmonic oscillator. The prefactors haven't been checked against measurements, and an error of 0.1 eV in a barrier changes a rate 49-fold at 25 °C and 5.6-fold at 400 °C.", "hopping, in the easiest direction": {"prefactor": "1.9e12, 1.9e12, 1.9e12, 1.9e12 (from vibrations of 1.8, 4.1 and 7.1 THz at the site, and 3.7 and 7.1 THz across the saddle)", "r²SCAN+rVV10": "2.5e2, 2.4e4, 4.4e6, 8.0e7", "PBEsol": "1.7e2, 1.8e4, 3.6e6, 6.7e7", "RPBE": "6.8e2, 5.4e4, 7.9e6, 1.3e8", "fastest_over_slowest": "4.1, 3.1, 2.2, 1.9"}}, "routes_in_r²SCAN+rVV10": {"barrier for hopping, in the easiest direction": "Routes of this height span the whole plane. On the corrected potential one of them has 1 move, of 2.7 Å, and advances by (0.9, -2.6) Å."}, "sites_and_saddles_in_r²SCAN+rVV10": {"lowest site": {"place": "a long bridge (the lattice's own site)", "nearest_neighbours_A": "1 Mo at 2.39, 1 Mo at 2.40, 1 Mo at 2.77, 1 Mo at 2.78", "height_over_the_clean_slab's_outermost_atom_A": 1.81, "most_displaced_atom_of_the_slab": "Mo, by 0.11 Å", "adatom's_Bader_charge_e": -0.11, "adatom's_Hirshfeld_moment_muB": 0.0, "change_in_the_work_function_eV": -0.42, "atoms_around_the_adatom_A": "Mo 0.00 0.00 0.00; Mo -0.93 -1.29 -1.79; Mo 0.91 1.30 -1.79; Mo 1.78 -1.26 -1.70; Mo -1.79 1.27 -1.70; Mo -0.01 0.01 -3.97"}, "saddle of the hop": {"energy_over_the_lowest_site_eV": 0.585, "place": "a short bridge", "nearest_neighbours_A": "2 Mo at 2.33", "height_over_the_clean_slab's_outermost_atom_A": 1.83, "most_displaced_atom_of_the_slab": "Mo, by 0.10 Å", "adatom's_Bader_charge_e": -0.07, "adatom's_Hirshfeld_moment_muB": 0.0, "change_in_the_work_function_eV": -0.37, "adatom's_rough_share_of_the_motion_along_the_path": 0.95, "atoms_around_the_adatom_A": "Mo 0.00 0.00 0.00; Mo 1.45 0.03 -1.83; Mo -1.45 -0.02 -1.83; Mo -0.43 -2.50 -1.75; Mo 0.43 2.51 -1.75; Mo 2.29 -2.56 -1.78; Mo -2.29 2.56 -1.78; Mo 0.43 -1.29 -3.97; Mo -0.43 1.30 -3.97"}}, "clean_surface": {"work_function_eV": {"r²SCAN+rVV10": 4.75, "PBEsol": 4.72, "RPBE": 4.43}, "top_layer's_d_band_centre_from_the_Fermi_level_eV": {"r²SCAN+rVV10": {"Mo": -0.22}}}, "free_atom": {"moment_muB": {"r²SCAN+rVV10": 6.0, "PBEsol": 6.0, "RPBE": 6.0}}, "run_times": ["r²SCAN+rVV10 relaxation of a bulk metal in the DFT code (1 atoms): 9 s on 8 vCPUs (AMD EPYC).", "r²SCAN+rVV10 relaxation of a clean slab (64 atoms): 388 s on 16 vCPUs (AMD EPYC).", "search for sites and paths on the learned potential PET-MAD-S v1.6.0 (65 atoms): 133 s on 8 vCPUs (Intel Xeon).", "r²SCAN+rVV10 single points that steer the search in the DFT code, 4 runs (65 atoms): 35 to 177 s each on 16 vCPUs (AMD EPYC).", "search for sites and paths on the learned potential PET-OMat-S v1.0.0, corrected to the DFT points so far, 6 runs (65 atoms): 56 to 134 s each on 8 vCPUs (AMD EPYC, Intel Xeon).", "r²SCAN+rVV10 points that settle a minimum, and its search for lower states, in the DFT code (65 atoms): 533 s on 16 vCPUs (AMD EPYC).", "r²SCAN+rVV10 points that settle a saddle, and its search for lower states, in the DFT code (65 atoms): 444 s on 16 vCPUs (AMD EPYC).", "r²SCAN+rVV10 single point of a clean slab, with the search for lower states, in the DFT code (64 atoms): 391 s on 16 vCPUs (AMD EPYC).", "r²SCAN+rVV10 states of a free atom in the DFT code (1 atoms): 25 s on 8 vCPUs (AMD EPYC).", "r²SCAN+rVV10 single points for the adatom's vibrations in the DFT code, 2 runs (65 atoms): 174 to 249 s each on 16 vCPUs (AMD EPYC).", "PBEsol relaxation of a bulk metal in the DFT code (1 atoms): 7 s on 8 vCPUs (AMD EPYC).", "PBEsol relaxation of a clean slab, 2 runs (64 atoms): 19 to 195 s each on 16 vCPUs (AMD EPYC).", "PBEsol single point of a clean slab, with the search for lower states, in the DFT code (64 atoms): 199 s on 16 vCPUs (AMD EPYC).", "PBEsol states of a free atom in the DFT code (1 atoms): 10 s on 8 vCPUs (AMD EPYC).", "PBEsol points that settle a minimum, and its search for lower states, in the DFT code (65 atoms): 199 s on 16 vCPUs (AMD EPYC).", "PBEsol points that settle a saddle, and its search for lower states, in the DFT code (65 atoms): 190 s on 16 vCPUs (AMD EPYC).", "RPBE relaxation of a bulk metal in the DFT code (1 atoms): 7 s on 8 vCPUs (AMD EPYC).", "RPBE relaxation of a clean slab, 2 runs (64 atoms): 21 to 323 s each on 16 vCPUs (AMD EPYC).", "RPBE single point of a clean slab, with the search for lower states, in the DFT code (64 atoms): 215 s on 16 vCPUs (AMD EPYC).", "RPBE states of a free atom in the DFT code (1 atoms): 9 s on 8 vCPUs (AMD EPYC).", "RPBE points that settle a minimum, and its search for lower states, in the DFT code (65 atoms): 235 s on 16 vCPUs (AMD EPYC).", "RPBE points that settle a saddle, and its search for lower states, in the DFT code (65 atoms): 213 s on 16 vCPUs (AMD EPYC)."]}